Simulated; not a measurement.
{"formula": "Ga7AlSb8", "space_group": "F-43m", "property": "point defect", "of": {"defect": "interstitial Ga"}, "method": {"name": "HSE06 supercell at one k-point, with the atoms relaxed from where r²SCAN+rVV10 left them after a search in PBEsol, and corrected for its size, with r²SCAN+rVV10's changes of energy in a larger supercell of 128 atoms", "program": "VASP 6.6.1, with our DFT code for the band gap and the permittivities, and pydefect 0.10.1 for the correction", "known_error": "This sort of defect wasn't checked systematically, but donors' levels deeper than 0.1 eV were 0.3 eV from measured ones on average, and anion vacancies' 0.5 eV; those tests had no larger supercell and no relaxation in the hybrid."}, "notes": ["Charges from +3 to +1 were calculated, in a supercell of 64 atoms whose images lie 12.2 Å apart. There, at one mean-value k-point, away from Γ, VASP relaxed 21 defect structures with PBEsol, and then, with r²SCAN+rVV10, the best at each charge that the defect held. A relaxation stops, often at its first step in the second functional, once it is predicted to gain under 4 meV more in the first or 8 meV in the second, and that gain is counted. One that runs out of steps may have up to 50 meV left. The size correction (after Kumagai and Oba) uses a static permittivity of 15.6.", "Only its likeliest places were calculated, so a lower one may have been missed. Only the nearest neighbours are listed, so longer bonds may be left out.", "A shallow level's depth isn't the hybrid's own, since the model takes its mass and permittivity from the study in r²SCAN.", "The remaining notes are on the crystal's structure and ground state.", "Without spin–orbit coupling, a narrow gap in r²SCAN+rVV10 of a compound of Sb, Te, Hg or Tl can be too wide as well as too narrow.", "With spin–orbit coupling a gap in r²SCAN+rVV10 is usually too narrow, so it needn't be nearer the real one than the gap without."], "caution": "Some of these results are doubtful; see the notes after them.", "structure": {"cell": {"a": 12.222}, "sites": [["Ga", "4a", 0, 0, 0], ["Ga", "24g", 0.0002, 0.25, 0.25], ["Al", "4b", 0.5, 0.5, 0.5], ["Sb", "16e", 0.3746, 0.3746, 0.3746], ["Sb", "16e", 0.875, 0.875, 0.875]], "relaxed_in": "r²SCAN+rVV10", "starting_structure": "an ordered model of a disordered alloy, made by putting other elements into a structure from the Materials Project or the Crystallography Open Database and relaxing it with the learned potential PET-OMat"}, "values": {"host_band_gap_eV": 0.93, "stable_charges": [1, 0], "further_charges_may_be_stable": true, "transition_levels": [{"charges": "+1/0", "above_valence_band_eV": 0.93, "below_conduction_band_eV": 0.0, "kind": "shallow donor"}]}, "ground_state": {"method": "r²SCAN+rVV10", "program": "our DFT code", "energy_above_hull_meV_per_atom": 1, "magnetic_order": "none"}, "notes_on_the_results": {"notes": ["VASP then relaxed the perfect cell and one of the defect's structures in HSE06, on the same lattice but without dispersion forces. The perfect cell's atoms hardly moved. The valence-band top is the perfect cell's highest level, moved by r²SCAN's step from its k-point to the true top, and the gap of 0.9 eV is HSE06's by our DFT code. These values leave out spin–orbit coupling, which narrows the ground state's gap by 0.21 eV.", "With r²SCAN+rVV10, VASP also relaxed the states that are stable or nearly so in a larger supercell, of 128 atoms whose images lie 17.3 Å apart, and corrected them likewise. That changed their energies by −0.01 eV at +1. HSE06 wasn't run in that cell, and its energies at those charges are given the same changes.", "As the Fermi level rises through the gap, the defect's charge goes from +1 to 0. (+1/0) is shallow: no supercell had that charge, and a hydrogen-like model with a calculated band mass of 0.11 free-electron masses binds it by under 0.01 eV. No negative state was found to be stable in the gap.", "Counting from the valence-band top, the study from r²SCAN+rVV10's energies, in the same gap, has (+1/0) shallow, under 0.01 eV from the conduction-band bottom by a hydrogen-like model.", "At a charge of +1, it has 1 Al at 2.75 Å, 3 Ga at 2.77 to 2.81 Å and 6 Sb at 3.06 to 3.13 Å.", "The defect's own relaxation in HSE06 gained 0.00 eV at +1.", "No run was made at a charge of 0, so a deeper state there isn't ruled out. No run was made at a negative charge, since the search stops where PBEsol shows no level of the defect's own for more electrons, so such a state isn't ruled out."]}, "run_times": {"this_property": ["Our DFT code, r²SCAN single point, 2 runs (16 atoms): 11 s (3×3×3 k-mesh) and 19 s (5×5×5 k-mesh) on 4 vCPUs (AMD EPYC).", "Our DFT code, r²SCAN single point with band energies (16 atoms, 4×4×4 k-mesh, bands at 32 k-points): 13 s on 16 vCPUs (AMD EPYC).", "Our DFT code, r²SCAN single point with band energies, 3 runs (16 atoms, 4×4×4 k-mesh): from 15 s (bands at 4 k-points) to 25 s (bands at 11 k-points) on 4 vCPUs (AMD EPYC), summing to 61 s.", "Our DFT code, HSE06 single point with band energies (16 atoms, 4×4×4 k-mesh, bands at 1 k-point): 1.8 min on 16 vCPUs (AMD EPYC).", "Our DFT code, r²SCAN DFPT Γ-point phonons, permittivity and Born charges with their ground state (16 atoms, 5×5×5 k-mesh, further k-points of its own for the field's response): 2.7 min on 16 vCPUs (AMD EPYC).", "pydefect, finite-size charge corrections, 24 runs: 2 to 3 s each on 4 vCPUs, summing to 60 s.", "Its runs, timed or not, include those on the perfect crystal, and the semilocal search for the defect's structures."]}}